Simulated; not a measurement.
{"formula": "YbTe", "space_group": "Fm-3m", "property": "relaxed structure and ground state", "method": {"name": "vdW-DF-cx", "program": "VASP 6.6.1", "in_general": "The crystal is relaxed with density functional theory in VASP, a plane-wave PAW code, using vdW-DF-cx, a nonlocal van der Waals functional, with spin. DFT starts from a learned potential's guess (PET-MAD or PET-OMat) where that lies near the starting structure, and from the starting structure too where the guess goes far. A few collinear magnetic orders are tried wherever a moment survives, and the relaxation keeps the starting symmetry unless such an order lowers it. All this is at 0 K, for perfectly ordered crystals, without zero-point energy, spin–orbit coupling or a Hubbard U. VASP gives the energies, forces and stresses, and our own optimiser moves the atoms and the cell, with the stress corrected for the finite cutoff."}, "caution": "Some of these results are doubtful; see the notes after them.", "values": {"volume_Å3_per_atom": 29.56, "density_g_per_cm3": 8.45, "formation_energy_eV_per_atom": -1.567, "band_gap_eV": 0.0, "magnetic_order": "none"}, "structure": {"cell": {"a": 6.184}, "sites": [["Yb", "4a", 0, 0, 0], ["Te", "4b", 0.5, 0.5, 0.5]], "relaxed_in": "vdW-DF-cx", "starting_structure": "a measured one from the Crystallography Open Database", "before_relaxation": {"space_group": "Fm-3m", "cell": {"a": 6.366}, "sites": [["Yb", "4a", 0, 0, 0], ["Te", "4b", 0.5, 0.5, 0.5]]}}, "measured": ["Measured at an unlisted temperature: a = 6.366 Å (Colloques Internationaux du Centre National de la Recherche Scientifique 157, 397, 1967; COD 1540129). The relaxed volume is 8.3% smaller."], "notes_on_the_results": {"notes": ["Relaxed YbTe: space group Fm-3m, 2 atoms in the primitive cell, 29.56 Å³ per atom, 8.45 g/cm³", "Neighbours: Yb has 6 Te at 3.09 Å [YbTe₆ octahedron]. Te has 6 Yb at 3.09 Å.", "Formation energy: −1.567 eV per atom, from fcc Yb (space group Fm-3m) and trigonal Te (space group P3_121).", "Magnetism: no moments. No lower state came from starting with parallel spins.", "Band gap (vdW-DF-cx): none, as the valence and conduction bands overlap, by at least 0.20 eV. The density of states at the Fermi level, averaged over about 0.1 eV, is 0.48 per eV per atom. But vdW-DF-cx puts ytterbium's filled 4f states too high, which often closes a gap. The electrons here nearly fill whole bands, so the real crystal may well be a semiconductor."], "on_the_method": {"caveats": ["The density of states at the Fermi level, averaged over about 0.1 eV, is 0.48 per eV per atom. But vdW-DF-cx puts ytterbium's filled 4f states too high, which often closes a gap."]}}, "run_times": {"this_calculation": ["VASP, vdW-DF-cx single point, 3 runs (2 atoms, light settings): from 20 s (9×9×9 k-mesh, spin-polarised) to 29 s (4×4×4 k-mesh, spin-polarised) on 16 vCPUs, summing to 72 s.", "The learned potential PET-OMat, finite-difference Hessian to precondition DFT's relaxation, 2 runs (2 atoms): 8 to 9 s each on 4 vCPUs (AMD EPYC).", "VASP, vdW-DF-cx relaxation, 2 runs (2 atoms): 66 s (12×12×12 k-mesh, 3 steps) and 2.0 min (9×9×9 k-mesh, 5 steps) on 16 vCPUs.", "VASP, vdW-DF-cx single point with band energies (2 atoms, 9×9×9 k-mesh, bands at 72 k-points): 20 s on 16 vCPUs (AMD EPYC).", "Together these used 75 vCPU-minutes."]}}